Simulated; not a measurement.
{"formula": "Sr4SiAs4", "space_group": "P-43n", "property": "spin–orbit splittings at the band edges", "method": {"name": "r²SCAN with spin–orbit coupling", "program": "dft", "known_error": "In our tests on 11 semiconductors with no atom heavier than tellurium, r²SCAN's split-off energies were typically 5% under the measured ones (in Carrier and Wei, arXiv:cond-mat/0403409), while its gaps are usually too narrow, and its spin splittings have had only one test against measurement (Sakano et al., arXiv:1205.3005)."}, "notes": ["The bands, and so the gap, were made self-consistent with spin–orbit coupling, with no atom moved.", "The remaining notes are on the crystal's structure and ground state.", "The gap in r²SCAN+rVV10 is typically 20 to 30% too narrow, by our tests."], "values": {"r²SCAN_gap_without_the_coupling_eV": 1.44, "r²SCAN_gap_with_the_coupling_eV": 1.35, "valence_top_at": "Γ", "conduction_bottom_at": "Γ", "valence_spin_splitting_meV": 0, "conduction_spin_splitting_meV": 0}, "structure": {"cell": {"a": 12.713}, "sites": [["Sr", "8e", 0.1447, 0.1447, 0.1447], ["Sr", "24i", 0.0963, 0.3556, 0.8678], ["Si", "2a", 0, 0, 0], ["Si", "6c", 0.25, 0.5, 0], ["As", "8e", 0.3922, 0.3922, 0.3922], ["As", "24i", 0.1059, 0.3517, 0.6166]], "relaxed_in": "r²SCAN+rVV10", "starting_structure": "a calculated one from the Materials Project"}, "ground_state": {"method": "r²SCAN+rVV10", "program": "dft", "energy_above_hull_meV_per_atom": 0, "magnetic_order": "none"}, "notes_on_the_results": {"notes": ["Without the coupling, the valence edge at Γ is a threefold level. With it, the second pair of levels there lies under 1 meV lower than the first, and the third 170 meV lower. The closest fit to one threefold level has a split-off energy of 170 meV. That doesn't count as a value, since without the coupling another level lies only 109 meV beyond it, and may be among those pairs.", "Without the coupling, the conduction edge isn't a threefold level that lies clear of the other bands, so it gets no split-off energy.", "Spins at the valence edge: the band's two branches lie within 1 meV of each other. At Γ the level is fourfold, or nearly, so no one linear coefficient describes it.", "Spins at the conduction edge: the band's two branches lie within 1 meV of each other. At Γ the level is fourfold, or nearly, so no one linear coefficient describes it."]}, "run_times": {"this_property": ["r²SCAN single point (72 atoms, 4 k-points): 34 s on 4 vCPUs (AMD EPYC).", "r²SCAN single point (72 atoms, 3×3×3 k-mesh): 30 s on 16 vCPUs (AMD EPYC).", "r²SCAN single point with band energies, 3 runs (72 atoms, 4 k-points): from 23 s (bands at 2 k-points) to 44 s (bands at 6 k-points) on 16 vCPUs (AMD EPYC), summing to 99 s.", "r²SCAN+SOC single point with band energies (72 atoms, 4 k-points, with a search for the band edges over many further k-points): 23 min on 16 vCPUs (AMD EPYC).", "Together these used 6.7 vCPU-hours."]}}